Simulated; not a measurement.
{"formula": "Cs2Mg3SnAs4", "space_group": "Cm", "property": "Bader charges", "method": {"name": "r²SCAN+rVV10, with Bader's analysis of the density", "program": "our DFT code", "known_error": "In our tests on over 100 crystals, our DFT code's and VASP's mean charges of an element differed by 0.01 e in the median, and by about 0.3 e at most, in perchlorates, where our DFT code's match a calculation with all the electrons."}, "notes": ["Sites are numbered by element in the order of the structure's list, and are given only where an element's atoms differ by 0.05 e or more.", "A Bader charge is not an oxidation state: in a salt it's usually smaller, and in an alloy it also counts how the atoms share the space.", "Our own script averages the atoms' charges, and gives any maximum of the density on a bond between two like atoms of a non-metal or metalloid to those atoms.", "The values leave out spin–orbit coupling."], "caution": "The crystal's structure or ground state is in some doubt; see the notes after the results.", "structure": {"cell": {"a": 19.225, "b": 4.409, "c": 7.654, "beta": 113.5}, "sites": [["Cs", "2a", 0, 0, 0], ["Cs", "2a", 0.4961, 0, 0.5054], ["Mg", "2a", 0.1826, 0, 0.8412], ["Mg", "2a", 0.2907, 0, 0.615], ["Mg", "2a", 0.6804, 0, 0.3628], ["Sn", "2a", 0.7994, 0, 0.1513], ["As", "2a", 0.1407, 0, 0.4767], ["As", "2a", 0.3457, 0, 0.014], ["As", "2a", 0.6509, 0, 0.9892], ["As", "2a", 0.8447, 0, 0.5215]], "relaxed_in": "r²SCAN+rVV10", "starting_structure": "a calculated one, made by putting other elements into a structure from the Materials Project or the Crystallography Open Database and relaxing it with the learned potential PET-OMat"}, "values": {"mean_charges_e": {"Cs": 0.73, "Mg": 1.58, "Sn": 0.69, "As": -1.73}, "charges_of_unlike_sites_e": {"As1": -2.27, "As2": -1.28, "As3": -1.71, "As4": -1.66}, "mean_basin_volumes_Å3": {"Cs": 38.7, "Mg": 7.2, "Sn": 25.7, "As": 43.2}}, "ground_state": {"method": "r²SCAN+rVV10", "program": "our DFT code", "energy_above_hull_meV_per_atom": 3, "magnetic_order": "none"}, "notes_on_the_results": {"notes": ["The remaining notes are on the crystal's structure and ground state.", "In r²SCAN+rVV10, a gap as narrow as this crystal's is often half the real one, or less."]}, "run_times": {"this_property": ["Our DFT code, r²SCAN+rVV10 single point with Bader charges (10 atoms, 405 k-points): 18 s on 16 vCPUs (AMD EPYC)."]}}